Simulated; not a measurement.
{"formula": "ZnNiRhO4", "space_group": "Imma", "property": "band gap", "method": {"name": "HSE06, without phonons or spin–orbit coupling", "program": "dft", "known_error": "In our tests HSE06 and r²SCAN disagreed on which magnets are half-metals, as on Co₂MnSi and Co₂FeSi, and we have no test of one spin's gap against measurement."}, "notes": ["HSE06 exaggerates a metal's splitting of the spins, and can make a half-metal of one that really has no such gap, or no moments.", "The calculation keeps the crystal's symmetry, so it could miss a gap that needs orbitals or charges to order, or atoms to pair.", "Spin–orbit coupling, which is left out, can open a gap in a partly filled 4d or 5d shell.", "An atomic sphere holds only a third to three quarters of a 4d or 5d ion's spin.", "The remaining notes are on the crystal's structure and ground state.", "r²SCAN+U can choose the wrong magnetic order, or give one to a crystal that really has none."], "caution": "The crystal's structure or ground state is in some doubt; see the notes after the results.", "structure": {"cell": {"a": 5.84, "b": 6.009, "c": 8.473}, "sites": [["Zn", "4e", 0, 0.25, 0.638], ["Ni", "4c", 0.25, 0.25, 0.25], ["Rh", "4a", 0, 0, 0], ["O", "8h", 0, 0.0216, 0.2332], ["O", "8i", 0.2309, 0.25, 0.003]], "relaxed_in": "r²SCAN+U (U = 2.4 eV on Ni)", "starting_structure": "a calculated one from the Alexandria database"}, "values": {"band_gap_eV": 0.0, "gap_of_one_spin_eV": 3.21, "sizes_of_the_largest_moments_within_atomic_spheres_μB": {"Ni": 1.62, "Rh": 0.52}}, "ground_state": {"method": "r²SCAN+U", "program": "dft", "energy_above_hull_meV_per_atom": 6, "band_gap_eV": 0.0, "magnetic_order": "ferrimagnetic"}, "notes_on_the_results": {"notes": ["The bands touch, cross or nearly do, so any gap is under 0.05 eV.", "The band edges aren't followed once the gap has closed, so how far the bands overlap or have crossed is unknown.", "It is a half-metal in HSE06: the minority spin has a gap of 3.21 eV, with the Fermi level about 1.0 eV above the gap's lower edge.", "In r²SCAN+U it is a half-metal too.", "The remaining notes are on the crystal's structure and ground state.", "The crystal comes out as a metal with its U, which suits insulators: a U favours moments, and an order of charges or orbitals that would open a gap can be missed.", "The ground state leaves out spin–orbit coupling, which is strong on Rh, and can change or remove the moments, and with them the order and any gap."]}, "run_times": {"this_property": ["HSE06 single point with band energies, 2 runs (14 atoms, 5×5×5 k-mesh, bands at 17 k-points, spin-polarised): 74 to 80 s each on 16 vCPUs (AMD EPYC).", "PBEsol+U single point, 2 runs (14 atoms, 16 k-points, spin-polarised): 6 to 8 s each on 4 vCPUs (AMD EPYC).", "PBEsol+U search for the lowest filling of the orbitals (14 atoms, 16 k-points, spin-polarised, light settings): 65 s on 4 vCPUs (AMD EPYC).", "Together these used 46 vCPU-minutes."]}}